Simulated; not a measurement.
{"formula": "Co5Se8", "space_group": "F-43m", "property": "relaxed structure and formation energy", "method": {"name": "r²SCAN", "program": "dft", "known_error": "On magnetic metals in our tests, it missed measured formation enthalpies by 0.08 eV per atom and volumes by 2% on average. Its competing phases and elements may have used any of our builds. Put on one zero, their energies agreed within 0.13 meV per atom in nine of ten, but about one magnetic run in fifty ended in another state."}, "notes": ["A learned potential took the relaxation's first steps, and DFT finished it. No distortion of lower symmetry was looked for, except any that an order of spins or orbitals brings, so the crystal may be unstable against one.", "The hull is built from a list of measured and predicted phases of these elements, in the same method. Most of those were relaxed by a learned potential and then loosely by DFT, which in a few left the potential's cell as it was.", "In our tests the cohesive energies of 22 transition metals missed by 0.4 eV per atom on average, and a compound carries its elements' errors in proportion.", "The states at the Fermi level are averaged over about 0.1 eV.", "A label such as Co1 counts that element's sites, in the structure's order.", "The formation energy is relative to ferromagnetic fcc Co (lower in r²SCAN than its usual form) and trigonal Se.", "Our list of phases has no other structure of this formula, so none was compared.", "Without a U, r²SCAN can turn an insulating sulfide or selenide with moments into a metal, as r²SCAN did GaV₄S₈ in our tests, though most such metals had no gap in HSE06 either.", "r²SCAN can give a metal moments that are too large, or that the real one lacks, and can choose the wrong order."], "values": {"formation_energy_eV_per_atom": -0.318, "energy_above_hull_meV_per_atom": 19, "cohesive_energy_eV_per_atom": 3.69, "band_gap_eV": 0.0, "states_at_fermi_level_per_eV_per_atom": 0.4, "unenhanced_sommerfeld_coefficient_mJ_per_K2_per_mol_of_atoms": 0.95, "density_g_per_cm3": 6.37, "volume_Å3_per_atom": 18.58, "magnetic_order": "ferromagnetic", "kind_of_order_is_decided_in_this_method": true, "net_moment_μB_per_formula_unit": 1.28, "dimensions_of_bonding": 3, "is_polar": false, "nearest_neighbours_Å": {"Co–Se": 2.31}, "neighbours": {"Co1": "4 Se at 2.31 Å [CoSe₄ tetrahedron]", "Co2": "6 Se (3 at 2.34 and 3 at 2.41 Å) [CoSe₆ octahedron, angles 84 to 95°]", "Se1": "4 Co (1 at 2.31 and 3 at 2.41 Å)", "Se2": "3 Co at 2.34 Å"}, "shortest_distances_of_other_pairs_Å": {"Co–Co": 3.41}, "lowest_mixture_of_other_formulas": [{"formula": "Co3Se4", "space_group": "Fd-3m", "share_of_atoms": 0.538, "formation_energy_eV_per_atom": -0.339, "structure_is_from": "the Materials Project"}, {"formula": "CoSe2", "space_group": "Pnnm", "share_of_atoms": 0.462, "formation_energy_eV_per_atom": -0.335, "structure_is_from": "the Materials Project"}], "energy_above_that_mixture_meV_per_atom": 19}, "structure": {"cell": {"a": 9.886}, "sites": [["Co", "4a", 0, 0, 0], ["Co", "16e", 0.3782, 0.3782, 0.3782], ["Se", "16e", 0.135, 0.135, 0.135], ["Se", "16e", 0.6142, 0.6142, 0.6142]], "relaxed_in": "r²SCAN", "before_relaxation": {"source": "a calculated one from the Alexandria database", "space_group": "F-43m", "cell": {"a": 9.856}, "sites": [["Co", "4a", 0, 0, 0], ["Co", "16e", 0.3788, 0.3788, 0.3788], ["Se", "16e", 0.1325, 0.1325, 0.1325], ["Se", "16e", 0.6155, 0.6155, 0.6155]]}}, "notes_on_the_results": {"notes": ["Through its 4 Se, Co1 shares corners with 12 Co (Co–Se–Co 121°). Through its 6 Se, Co2 shares edges with 6 Co, and corners with 3 Co (Co–Se–Co 121°).", "The relaxed crystal is itself among the listed phases, one from Alexandria."]}, "run_times": {"relaxation_and_ground_state": ["The learned potential PET-OMat, first guess at the structure, which DFT may not use (13 atoms): 11 s on 4 vCPUs (AMD EPYC).", "r²SCAN single point, 22 runs (13 atoms): from 12 s (5×5×5 k-mesh, light settings) to 52 s (5×5×5 k-mesh, spin-polarised, light settings) on 4 vCPUs (AMD EPYC), summing to 10 min.", "r²SCAN single point, 10 runs (spin-polarised): from 17 s (26 atoms, 64 k-points, light settings) to 73 s (52 atoms, 64 k-points, light settings) on 16 vCPUs, summing to 5.2 min.", "r²SCAN relaxation (13 atoms, 6×6×6 k-mesh, spin-polarised, 5 steps): 20 s on 16 vCPUs (AMD EPYC).", "r²SCAN single point with band energies, 3 runs (13 atoms, 432 k-points, spin-polarised): from 18 s (bands at 12 k-points) to 27 s (bands at 45 k-points) on 16 vCPUs (AMD EPYC), summing to 65 s.", "Together these used 2.5 vCPU-hours."]}}